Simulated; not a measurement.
{"formula": "C12H16CaK2N12O16", "space_group": "C2/m", "property": "electric field gradients and quadrupole couplings", "method": {"name": "r²SCAN+rVV10", "program": "dft", "known_error": "In our tests on 74 crystals, 83 quadrupole couplings of various elements lay typically 10% from the measured ones, and within 25% four times in five, though small ones can be far off."}, "notes": ["The gradients are for atoms at rest. Vzz is the tensor's principal value of largest size. A coupling is the size of eQVzz/h, for the isotope's tabulated quadrupole moment Q (Stone, IAEA, INDC(NDS)-0833, 2021). A site's number counts its element's sites in the structure's order.", "Our tests had no ²H, and no ¹⁴N in a molecule. Where water or a CH₃, NH₃ or NH₄ group turns, a measured coupling is an average, and can be far smaller.", "The remaining notes are on the crystal's structure and ground state.", "The gap in r²SCAN+rVV10 is typically 20 to 30% too narrow, by our tests."], "caution": "Some of these results are doubtful; see the notes after them.", "structure": {"cell": {"a": 10.487, "b": 16.267, "c": 6.841, "beta": 97.97}, "sites": [["K", "4i", 0.3602, 0, 0.2213], ["Ca", "2a", 0, 0, 0], ["C", "4g", 0, 0.3208, 0], ["C", "4h", 0, 0.3141, 0.5], ["C", "8j", 0.1024, 0.1832, 0.5909], ["C", "8j", 0.1032, 0.1901, 0.0906], ["O", "4g", 0, 0.3962, 0], ["O", "4h", 0, 0.3894, 0.5], ["O", "4i", 0.1058, 0, 0.3318], ["O", "4i", 0.1923, 0, 0.8579], ["O", "8j", 0.1997, 0.1476, 0.676], ["O", "8j", 0.1999, 0.1538, 0.1748], ["N", "4g", 0, 0.1489, 0], ["N", "4h", 0, 0.1414, 0.5], ["N", "8j", 0.1009, 0.2681, 0.59], ["N", "8j", 0.1005, 0.2751, 0.0911], ["H", "8j", 0.0753, 0.0482, 0.398], ["H", "8j", 0.1787, 0.2986, 0.6681], ["H", "8j", 0.1776, 0.306, 0.1687], ["H", "8j", 0.2018, 0.0487, 0.7766]], "relaxed_in": "r²SCAN+rVV10", "starting_structure": "a measured one from the Crystallography Open Database"}, "values": {"sites": {"K": {"Vzz_1e21_V_per_m2": 0.51, "asymmetry": 0.62, "isotope": "39K", "quadrupole_coupling_size_MHz": 0.74, "highest_NQR_line_MHz": 0.393}, "Ca": {"Vzz_1e21_V_per_m2": 1.82, "asymmetry": 0.11, "isotope": "43Ca", "quadrupole_coupling_size_MHz": 1.8, "highest_NQR_line_MHz": 0.385}, "C1": {"Vzz_1e21_V_per_m2": 2.64, "asymmetry": 0.54}, "C2": {"Vzz_1e21_V_per_m2": 2.55, "asymmetry": 0.58}, "C3": {"Vzz_1e21_V_per_m2": 2.8, "asymmetry": 0.63}, "C4": {"Vzz_1e21_V_per_m2": 2.75, "asymmetry": 0.68}, "O1": {"Vzz_1e21_V_per_m2": -14.0, "asymmetry": 0.48, "isotope": "17O", "quadrupole_coupling_size_MHz": 8.66, "highest_NQR_line_MHz": 2.49}, "O2": {"Vzz_1e21_V_per_m2": -13.7, "asymmetry": 0.5, "isotope": "17O", "quadrupole_coupling_size_MHz": 8.45, "highest_NQR_line_MHz": 2.43}, "O3": {"Vzz_1e21_V_per_m2": -12.9, "asymmetry": 0.86, "isotope": "17O", "quadrupole_coupling_size_MHz": 7.97, "highest_NQR_line_MHz": 2.15}, "O4": {"Vzz_1e21_V_per_m2": -12.8, "asymmetry": 0.84, "isotope": "17O", "quadrupole_coupling_size_MHz": 7.9, "highest_NQR_line_MHz": 2.15}, "O5": {"Vzz_1e21_V_per_m2": -12.3, "asymmetry": 0.8, "isotope": "17O", "quadrupole_coupling_size_MHz": 7.63, "highest_NQR_line_MHz": 2.09}, "O6": {"Vzz_1e21_V_per_m2": -12.9, "asymmetry": 0.69, "isotope": "17O", "quadrupole_coupling_size_MHz": 7.99, "highest_NQR_line_MHz": 2.22}, "N1": {"Vzz_1e21_V_per_m2": 6.1, "asymmetry": 0.69, "Vzz_axis": "at 30° to its shortest bond (to C)", "isotope": "14N", "quadrupole_coupling_size_MHz": 3.01, "highest_NQR_line_MHz": 2.78}, "N2": {"Vzz_1e21_V_per_m2": 5.94, "asymmetry": 0.6, "Vzz_axis": "at 30° to its shortest bond (to C)", "isotope": "14N", "quadrupole_coupling_size_MHz": 2.94, "highest_NQR_line_MHz": 2.64}, "N3": {"Vzz_1e21_V_per_m2": -6.37, "asymmetry": 0.5, "Vzz_axis": "at 89° to the line to its nearest atom, an H", "isotope": "14N", "quadrupole_coupling_size_MHz": 3.15, "highest_NQR_line_MHz": 2.75}, "N4": {"Vzz_1e21_V_per_m2": -6.33, "asymmetry": 0.49, "Vzz_axis": "at 90° to the line to its nearest atom, an H", "isotope": "14N", "quadrupole_coupling_size_MHz": 3.13, "highest_NQR_line_MHz": 2.73}, "H1": {"Vzz_1e21_V_per_m2": 3.44, "asymmetry": 0.12, "isotope": "2H", "quadrupole_coupling_size_MHz": 0.238, "highest_NQR_line_MHz": 0.186}, "H2": {"Vzz_1e21_V_per_m2": 2.48, "asymmetry": 0.22, "isotope": "2H", "quadrupole_coupling_size_MHz": 0.171, "highest_NQR_line_MHz": 0.138}, "H3": {"Vzz_1e21_V_per_m2": 2.59, "asymmetry": 0.21, "isotope": "2H", "quadrupole_coupling_size_MHz": 0.179, "highest_NQR_line_MHz": 0.143}, "H4": {"Vzz_1e21_V_per_m2": 3.38, "asymmetry": 0.11, "isotope": "2H", "quadrupole_coupling_size_MHz": 0.233, "highest_NQR_line_MHz": 0.182}}}, "ground_state": {"method": "r²SCAN+rVV10", "program": "dft", "energy_above_hull_meV_per_atom": 6, "magnetic_order": "none"}, "notes_on_the_results": {"notes": ["By Löwdin's projections, N1's p orbital along the axis of Vzz holds 1.12 electrons, and the two across it 1.48 each on average; N3's p orbital along the axis of Vzz holds 1.58 electrons, and the two across it 1.26 each on average; N4's p orbital along the axis of Vzz holds 1.58 electrons, and the two across it 1.26 each on average. These counts move charge from anions to cations, so they compare only between sites with like neighbours, and to about 0.03 electron. In our tests such counts followed large changes of a gradient, but not always those of about 10%.", "Where the asymmetry is near 1, Vzz's sign and axis say little."]}, "run_times": {"this_property": ["r²SCAN+rVV10 single point with electric field gradients (59 atoms, 80 k-points): 24 s on 16 vCPUs (AMD EPYC).", "r²SCAN+rVV10 single point (59 atoms, 80 k-points): 32 s on 16 vCPUs (AMD EPYC).", "Together these used 15 vCPU-minutes."]}}